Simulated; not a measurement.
{"molecule": "AgI", "what": "How silver monoiodide ionises, takes up an electron and breaks into ions, in the gas", "formula": "AgI", "about": "Each species is calculated as one molecule in vacuum, in its lowest form found. Molecules are chosen to fill series, and some have never been made.", "series": ["The ions of MI, in the gas", "The ions of AgX, in the gas", "Ions by the loss of I from MI, in the gas", "Ions by the loss of X from AgX, in the gas"], "method": {"program": "PySCF 2.15.1, with density fitting. Our own code converges most of its orbitals, by direct minimisation, moves the atoms, and does some of its sums in a faster order.", "structures": "Relaxed in ωB97X-D3(BJ) and def2-TZVP (def2-SVP on C and H past 12 atoms), with core potentials beyond Kr, and with diffuse s and p functions for an anion. Differences of its forces gave the harmonic vibrations. Hirshfeld's charges and spins rest on spherical, spin-restricted Hartree–Fock atoms in their ground configurations, with fractional fillings.", "search": "A neutral's shapes, conformers and spins were searched with the learned potential OrbMol-v2, and then with DFT. Each ion was relaxed in its likely spins, first in def2-SVP, from the neutral's structure, from forms that the potential proposed and, with up to 8 atoms, from stretched and bent ones. It's the lowest form that any start reached, even if its bonds changed. Other isomers weren't searched for, and may lie lower.", "energies": "Differences of single points on those structures, with all electrons and scalar relativity (X2C), in x2c-TZVPPall with diffuse s, p and d functions (on H, x2c-TZVPall with a diffuse s). Each electronic state is the lowest found in ωB97X-D3(BJ), and the other methods start from it. Open shells are unrestricted, and so is a singlet where that was found to lower it. The main method is ωB97M-V, whose VV10 term is added after convergence, and B2GP-PLYP is a double hybrid. Each species has the spin that is lowest in ωB97M-V, unless all three other functionals put another lower. PBE0, and r²SCAN more so, tend to spread a hole or an extra electron too widely, which makes such ions too stable. An anion counts only if it holds its electron, in ωB97M-V and at its own structure, since the energy of one that doesn't depends on the basis.", "CCSD(T)": "On BHandHLYP's determinant of the same state, in x2c-QZVPPall with diffuse s to f functions (on H, x2c-TZVPPall with diffuse s and p). The empty orbitals are cut to the natural ones with fillings over about 10⁻⁴, and MP2 adds the rest. The valence is correlated, with the outer core of groups 1 to 12 and the filled d shell of groups 13 and 14. It isn't extrapolated to a complete basis.", "shared_terms": "Every method's value includes the same spin–orbit shift, from two-component X2C with Boettger's screening, in a split-valence basis, with 30% exact and 70% non-collinear Slater exchange, whose spin part is scaled where a transition metal's spin would otherwise change. In tests that scaling itself lowered a state by up to 0.14 eV (2% of an ionisation energy), and which states had it isn't recorded. The shift can also miss much of a degenerate level's lowering, which matters most in small radicals of heavy metals. Adiabatic values and thresholds are for 0 K, with the same unscaled zero-point energies. Vertical ones have none. An affinity is positive where the anion lies below the neutral.", "neutrals_whose_search_was_refined_in_PBE0-D3(BJ)_in_dft": ["AgI"]}, "checks_against_measurements": ["On 24 measured vertical ionisation energies of transition metals' compounds (d⁰ and d¹⁰ halides and oxides, metallocenes and two carbonyls), ωB97M-V is off by a mean of 0.22 eV (2.3%), which passes the limit of 5% that was set beforehand, as do its trends. Its mean signed error is -0.7%, and its largest is 0.64 eV. Its differences between related molecules are 32% off, and 27 of the 30 that are clearly not zero have the right sign. The other methods' mean errors are PBE0-D3(BJ) 3.5% on 24, r²SCAN-D4 4.2% on 24, B2GP-PLYP-D3(BJ) 4.2% on 24, CCSD(T) 1.6% on 16.", "On 23 measured adiabatic ionisation energies of transition metals' compounds (small oxides, carbonyls, Cp compounds and three monofluorides), ωB97M-V is off by a mean of 0.22 eV (2.9%), which passes the limit of 5% that was set beforehand, as do its trends. It had no case like this one, so this counts as unchecked.", "On 36 measured adiabatic electron affinities of transition metals' compounds (mostly oxides and carbonyls, with only two halides), ωB97M-V is off by a mean of 0.20 eV (9.8%), which passes the limit of 12% that was set beforehand, as do its trends. It had no case like this one, so this counts as unchecked.", "On 14 measured vertical detachment energies (two thirds of them of metal halides' closed-shell anions), ωB97M-V is off by a mean of 0.13 eV (2.7%), but that is too few to judge. It gave no value for 1 more. Its mean signed error is -2.0%, and its largest is 0.22 eV. Its differences between related molecules are 17% off, and 5 of the 5 that are clearly not zero have the right sign. The other methods' mean errors are PBE0-D3(BJ) 11.1% on 14, r²SCAN-D4 15.0% on 14, B2GP-PLYP-D3(BJ) 5.4% on 14, CCSD(T) 1.2% on 14.", "On 16 measured thresholds of dissociative ionisation (of halomethanes, three hydrides and three carbonyls), ωB97M-V is off by a mean of 0.25 eV (2.1%), which passes the limit of 3% that was set beforehand, as do its trends. It had no case like this one, so this counts as unchecked.", "Vertical affinities and the other thresholds have no check of their own."], "check_of_the_search": "120 of these molecules, of up to 25 atoms, were drawn at random and calculated again from other starts, with twice the search. Of 63 main-group ones, 59 kept their ionisation energies and adiabatic affinity within 0.05 eV (about 0.5% of an ionisation energy), and in 1 a value changed by over 0.2 eV or only one search found the ion. Of 57 with a transition metal, 54 kept their ionisation energies and adiabatic affinity within 0.05 eV (about 0.5% of an ionisation energy), and in none a value changed by over 0.2 eV or only one search found the ion.", "check_in_a_second_code": "Psi4 1.11 repeated ωB97M-V's single points for 56 small molecules drawn at random, from its own first guess and with no search for the electronic state. Of 99 adiabatic ionisation energies and affinities, 88 agree within 0.02 eV (about 0.2% of an ionisation energy, or 1% of an affinity), and 9 differ by over 0.1 eV. In 8 of those Psi4's total energies are the higher, as they would be if it stopped in a higher state. The median difference is 0.3 meV. ", "doubts": ["ωB97X-D3(BJ)'s bonds from iodine to heavy atoms are often 1 to 2% shorter than PBE0-D3(BJ)'s, and probably too short and stiff. We estimate that this lowers every method's vertical affinity and detachment energy by about 0.05 eV for each iodine, and by up to 0.3 eV (10 to 17%) in SnI4.", "Some of these results are doubtful; see the notes after them."], "ionisation": {"vertical_ionisation_energy": {"eV": {"ωB97M-V": 8.57, "PBE0-D3(BJ)": 8.68, "r²SCAN-D4": 8.72, "B2GP-PLYP-D3(BJ)": 8.63, "CCSD(T)": 8.66}, "agreement": "They agree on its sign, and span 0.15 eV (2% of ωB97M-V's).", "of_which_eV": {"spin–orbit": -0.31}}, "adiabatic_ionisation_energy": {"eV": {"ωB97M-V": 8.5, "PBE0-D3(BJ)": 8.62, "r²SCAN-D4": 8.68, "B2GP-PLYP-D3(BJ)": 8.57, "CCSD(T)": 8.61}, "agreement": "They agree on its sign, and span 0.18 eV (2% of ωB97M-V's).", "of_which_eV": {"zero-point": 0.0, "spin–orbit": -0.31}}, "the_ion's_relaxation_from_the_neutral's_structure_in_ωB97M-V_eV": -0.07, "the_orbital_that_is_emptied_in_ωB97M-V": {"percent_on": {"I 5p": 97}, "rms_radius_Å": 1.6, "without_that_electron_it_is_a": "doublet"}}, "attachment": {"vertical_electron_affinity": {"eV": {"ωB97M-V": 1.33, "PBE0-D3(BJ)": 1.45, "r²SCAN-D4": 1.56, "B2GP-PLYP-D3(BJ)": 1.42, "CCSD(T)": 1.48}, "agreement": "They agree on its sign, and span 0.23 eV (17% of ωB97M-V's).", "of_which_eV": {"spin–orbit": -0.02}}, "adiabatic_electron_affinity": {"eV": {"ωB97M-V": 1.46, "PBE0-D3(BJ)": 1.57, "r²SCAN-D4": 1.68, "B2GP-PLYP-D3(BJ)": 1.54, "CCSD(T)": 1.58}, "agreement": "They agree on its sign, and span 0.22 eV (15% of ωB97M-V's).", "of_which_eV": {"zero-point": 0.0, "spin–orbit": -0.01}}, "anion's_vertical_detachment_energy": {"eV": {"ωB97M-V": 1.51, "PBE0-D3(BJ)": 1.63, "r²SCAN-D4": 1.74, "B2GP-PLYP-D3(BJ)": 1.6, "CCSD(T)": 1.65}, "agreement": "They agree on its sign, and span 0.23 eV (15% of ωB97M-V's).", "of_which_eV": {"spin–orbit": -0.02}}, "the_ion's_relaxation_from_the_neutral's_structure_in_ωB97M-V_eV": -0.12, "the_extra_electron's_orbital_in_the_relaxed_anion_in_ωB97M-V": {"percent_on": {"Ag 5s": 72, "I 5p": 13, "beyond the free atoms' filled and partly filled shells": 12}, "rms_radius_Å": 2.4, "without_that_electron_it_is_a": "singlet"}}, "breaking": {"a_threshold_is": "The least energy that an electron has to bring, for two parts at rest in their lowest forms. An ion can appear later than that, since no barrier or rate of breaking is calculated, and attachment happens only at the molecule's resonances, which aren't calculated either. A negative threshold means that the step gives out energy. To break a bond into neutrals or an ion pair, an electron usually has to excite the molecule first, which can take several eV more than the energy given. Only the breaks that are listed were calculated, and another, such as one within a ligand or the loss of H2 or HX, may need less.", "breaks": [{"parts": [{"species": "Ag", "name": "silver atom", "spins": {"Ag": "doublet", "Ag⁺": "singlet", "Ag⁻": "singlet"}, "in_ωB97M-V_eV": {"adiabatic ionisation energy": 7.26, "adiabatic electron affinity": 1.09}}, {"species": "I", "name": "iodine atom", "spins": {"I": "doublet", "I⁺": "triplet", "I⁻": "singlet"}, "in_ωB97M-V_eV": {"adiabatic ionisation energy": 10.32, "adiabatic electron affinity": 2.92}}], "thresholds": [{"bond dissociation energy at 0 K": "AgI → Ag + I", "eV": {"ωB97M-V": 2.46, "PBE0-D3(BJ)": 2.39, "r²SCAN-D4": 2.42, "B2GP-PLYP-D3(BJ)": 2.37, "CCSD(T)": 2.35}, "agreement": "They agree on its sign, and span 0.11 eV (4% of ωB97M-V's).", "of_which_eV": {"zero-point": -0.01, "spin–orbit": -0.27}}, {"dissociative ionisation": "e⁻ + AgI → Ag⁺ + I + 2 e⁻", "eV": {"ωB97M-V": 9.72, "PBE0-D3(BJ)": 10.02, "r²SCAN-D4": 10.22, "B2GP-PLYP-D3(BJ)": 9.93, "CCSD(T)": 9.91}, "agreement": "They agree on its sign, and span 0.50 eV (5% of ωB97M-V's).", "of_which_eV": {"zero-point": -0.01, "spin–orbit": -0.27}, "dissociation_energy_of_AgI⁺_into_these_in_ωB97M-V_eV": 1.23}, {"dissociative ionisation": "e⁻ + AgI → Ag + I⁺ + 2 e⁻", "eV": {"ωB97M-V": 12.78, "PBE0-D3(BJ)": 12.75, "r²SCAN-D4": 12.81, "B2GP-PLYP-D3(BJ)": 12.64, "CCSD(T)": 12.61}, "agreement": "They agree on its sign, and span 0.20 eV (2% of ωB97M-V's).", "of_which_eV": {"zero-point": -0.01, "spin–orbit": -0.48}, "dissociation_energy_of_AgI⁺_into_these_in_ωB97M-V_eV": 4.28}, {"dissociative attachment": "e⁻ + AgI → Ag⁻ + I", "eV": {"ωB97M-V": 1.37, "PBE0-D3(BJ)": 1.27, "r²SCAN-D4": 1.21, "B2GP-PLYP-D3(BJ)": 1.22, "CCSD(T)": 1.07}, "agreement": "They agree on its sign, and span 0.30 eV (22% of ωB97M-V's).", "of_which_eV": {"zero-point": -0.01, "spin–orbit": -0.27}, "dissociation_energy_of_AgI⁻_into_these_in_ωB97M-V_eV": 2.83}, {"dissociative attachment": "e⁻ + AgI → Ag + I⁻", "eV": {"ωB97M-V": -0.47, "PBE0-D3(BJ)": -0.58, "r²SCAN-D4": -0.58, "B2GP-PLYP-D3(BJ)": -0.54, "CCSD(T)": -0.59}, "agreement": "They agree on its sign, and span 0.12 eV (26% of ωB97M-V's).", "of_which_eV": {"zero-point": -0.01, "spin–orbit": 0.03}, "dissociation_energy_of_AgI⁻_into_these_in_ωB97M-V_eV": 0.99}, {"ion pair": "e⁻ + AgI → Ag⁺ + I⁻ + e⁻", "eV": {"ωB97M-V": 6.8, "PBE0-D3(BJ)": 7.05, "r²SCAN-D4": 7.21, "B2GP-PLYP-D3(BJ)": 7.01, "CCSD(T)": 6.97}, "agreement": "They agree on its sign, and span 0.41 eV (6% of ωB97M-V's).", "of_which_eV": {"zero-point": -0.01, "spin–orbit": 0.04}}]}], "notes": ["In ωB97M-V the lowest dissociative ionisation here is e⁻ + AgI → Ag⁺ + I + 2 e⁻, at 9.72 eV. It's the lowest in the other methods too.", "In ωB97M-V the lowest dissociative attachment here is e⁻ + AgI → Ag + I⁻, at -0.47 eV. It's the lowest in the other methods too."]}, "structures": [{"species": "AgI", "spin": "singlet", "in_ωB97X-D3(BJ)": {"parts": [{"part": "Ag", "count": 1, "Hirshfeld_charge_e": 0.36}, {"part": "I", "count": 1, "distances_Å": {"Ag–I": 2.545}, "Hirshfeld_charge_e": -0.36}], "zero_point_energy_eV": 0.013, "harmonic_wavenumbers_cm⁻¹": "217", "atoms_Å": "Ag 0.000 0.000 0.000; I 0.083 0.950 2.360"}}, {"species": "AgI⁺", "spin": "doublet", "⟨S²⟩_in_ωB97M-V": 0.75, "starts_relaxed": {"by DFT": 4}, "in_ωB97X-D3(BJ)": {"parts": [{"part": "Ag", "count": 1, "Hirshfeld_charge_e": 0.64, "Hirshfeld_spin": 0.04}, {"part": "I", "count": 1, "distances_Å": {"Ag–I": 2.653}, "Hirshfeld_charge_e": 0.36, "Hirshfeld_spin": 0.96}], "zero_point_energy_eV": 0.01, "harmonic_wavenumbers_cm⁻¹": "162", "atoms_Å": "Ag 0.000 0.000 0.000; I 0.137 0.954 2.472"}}, {"species": "AgI⁻", "spin": "doublet", "⟨S²⟩_in_ωB97M-V": 0.75, "starts_relaxed": {"by DFT": 4}, "in_ωB97X-D3(BJ)": {"parts": [{"part": "Ag", "count": 1, "Hirshfeld_charge_e": -0.39, "Hirshfeld_spin": 0.9}, {"part": "I", "count": 1, "distances_Å": {"Ag–I": 2.711}, "Hirshfeld_charge_e": -0.61, "Hirshfeld_spin": 0.1}], "zero_point_energy_eV": 0.009, "harmonic_wavenumbers_cm⁻¹": "147", "atoms_Å": "Ag 0.000 0.000 0.000; I 0.140 0.975 2.525"}}], "notes_on_the_results": {"doubts": ["The spin–orbit shift, which is only rough for a transition metal's ions, is 0.48 eV for e⁻ + AgI → Ag + I⁺ + 2 e⁻ (and over 0.1 eV for the vertical ionisation energy, the adiabatic ionisation energy and 3 more thresholds)."]}, "run_times": ["ωB97X-D3(BJ) relaxations of a neutral species, with its vibrations, and its single points in four functionals and with spin–orbit coupling, and its ions at that structure, its Hartree–Fock orbitals and its dipole in small fields, in PySCF, 3 runs (1 to 2 atoms): 43 to 241 s each on 4 vCPUs (AMD EPYC).", "CCSD(T) in a quadruple-zeta basis, in PySCF, 3 runs (2 atoms): 196 to 332 s each on 8 vCPUs (AMD EPYC).", "ωB97X-D3(BJ) relaxations of a cation, with its vibrations, and its single points in four functionals and with spin–orbit coupling, in PySCF, 3 runs (1 to 2 atoms): 18 to 141 s each on 4 vCPUs (AMD EPYC).", "ωB97X-D3(BJ) relaxations of an anion, with its vibrations, and its single points in four functionals and with spin–orbit coupling, in PySCF, 3 runs (1 to 2 atoms): 31 to 194 s each on 4 vCPUs (AMD EPYC).", "CCSD(T) in a quadruple-zeta basis, in PySCF, 6 runs (1 atoms): 10 to 45 s each on 4 vCPUs (AMD EPYC)."]}